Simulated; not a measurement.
{"material": "amorphous Hf₄₈Al₃₆Si₁₆ oxynitride with 11% N", "family": "amorphous high-κ oxides", "design": {"base": "Hf", "second": "Al", "second_percent": 36, "third": "Si", "third_percent": 16, "fourth": null, "fourth_percent": 0, "nitrogen": 11}, "nominal_atomic_percent": {"Al": 13.21, "Hf": 17.61, "N": 6.96, "O": 56.34, "Si": 5.87}, "method": "One cell of this glass, which learned potentials quenched from the melt and DFT then relaxed. One cell's values scatter about the glass's. Springs kept the hot anions from pairing. So fast a quench leaves more disorder than a real glass has, and the composition may really crystallise or unmix. VASP then calculated the cells in r²SCAN+rVV10 at one k-point, without spin. A cell counts as relaxed if no force is over 0.15 eV/Å. A learned potential proposes how the ions follow a strain or a field, and directions in which it slides are pinned. That can leave one cell's modulus a fifth too high. The moduli are Voigt's averages, an upper bound. Neighbours are counted within 1.32 times the cation's usual distance to its three nearest anions, and their means are over the cations. The mean bond length averages each kind of bond's median. The formation energy is from the elements' crystals and molecules, whose runs had their own cutoff and k-meshes, with no correction. The electrons' responses are plain r²SCAN's. The spectrum is of independent electrons on a finer mesh, with the empty bands raised by HSE06's shift. Tauc's line is fitted where α is 30,000 to 200,000 per cm, and no gap is given where it ends well below the cells' lowest transitions. The index is at 633 nm, from ε∞ in a finite field, with that spectrum's dispersion.", "check_against_measurements": {"summary": "Against measurements on dense films and bulk glasses of oxides and oxynitrides, this method's mean error, and its root-mean-square error in a change, were: density 1% low and 5% (45 cases); Young's modulus 18% low and 21% (29 cases); index 1% high and 3% (34 cases); dielectric constant κ 3% low and 37% (76 cases); Tauc gap 13% low and 23% (31 cases, and 1 with no value). Over amorphous materials of all sorts, they were 1% high and 2% for 50 bond lengths, and 1% high and 13% for 53 coordination numbers. No formation energy or thermal conductivity was compared.", "properties": {"density": {"bar": "met", "least_change_taken_as_resolved": "12%"}, "Young's modulus": {"bar": "missed, with an error in a change of 21% (23% among films), against a bar of 11% and 64% for predicting no change", "least_change_taken_as_resolved": "26%"}, "refractive index": {"bar": "missed, with an error in a change of 4.1% among films, against a bar of 3.5% and 19% for predicting no change", "least_change_taken_as_resolved": "7%"}, "dielectric constant κ": {"bar": "missed, with an error in a change of 37% (45% among films), against a bar of 15% and 90% for predicting no change", "least_change_taken_as_resolved": "57%"}, "Tauc gap": {"bar": "missed, with an error in a change of 23%, against a bar of 9% and 39% for predicting no change", "least_change_taken_as_resolved": "26%"}, "mean bond length": {"bar": "missed, with an error in a change of 2.7% among films, against a bar of 2% and 22% for predicting no change", "least_change_taken_as_resolved": "4%"}, "mean coordination number": {"bar": "missed, with an error in a change of 13% (15% among films), against a bar of 10% and 69% for predicting no change", "least_change_taken_as_resolved": "17%"}}}, "atoms_in_the_cell": {"Al": 13, "Hf": 18, "N": 7, "O": 57, "Si": 6}, "density_g_per_cm3": 6.391, "youngs_modulus_gpa": 128.532, "mean_coordination": 5.162, "mean_bond_length_angstrom": 1.977, "formation_energy_ev_per_atom": -3.165, "static_dielectric_constant": 11.94, "refractive_index": 1.918, "tauc_gap_ev": 5.094, "bulk_modulus_gpa": 94.564, "shear_modulus_gpa": 50.465, "electronic_dielectric_constant": 3.578, "hse06_gap_between_levels_at_gamma_ev": 4.514, "failures": [], "structure_from_the_learned_potential": {"cubic_cell_side_angstrom": 10.723, "positions_angstrom": {"Al": [[3.671, 4.058, 7.846], [4.659, 0.513, 2.645], [1.677, 3.705, 2.3], [9.381, 7.9, 4.802], [6.003, 5.327, 0.886], [6.385, 4.026, 3.907], [0.194, 1.772, 3.69], [0.184, 7.562, 2.607], [0.174, 1.8, 8.669], [6.622, 2.552, 0.986], [3.505, 0.85, 8.439], [4.859, 8.139, 0.323], [5.168, 5.538, 6.174]], "Hf": [[2.658, 1.726, 5.391], [1.699, 9.839, 3.511], [1.309, 4.923, 9.951], [6.413, 3.143, 8.706], [9.957, 4.619, 3.922], [8.468, 2.094, 6.068], [10.011, 10.458, 0.883], [8.854, 6.804, 10.558], [10.57, 7.324, 7.526], [2.974, 7.935, 6.169], [1.254, 8.019, 10.378], [3.151, 6.299, 2.377], [7.847, 0.304, 8.788], [0.362, 10.404, 6.74], [5.705, 0.896, 5.508], [9.783, 3.163, 0.461], [3.656, 2.983, 0.107], [2.108, 5.144, 5.306]], "N": [[3.106, 4.413, 9.509], [9.566, 0.978, 7.57], [4.823, 6.645, 1.345], [8.304, 4.015, 7.05], [0.943, 0.588, 5.034], [0.029, 3.614, 8.845], [3.025, 10.638, 2.134]], "O": [[5.635, 3.752, 10.621], [5.549, 7.918, 9.474], [6.547, 4.118, 2.161], [3.24, 6.726, 4.42], [1.318, 6.656, 8.869], [1.638, 1.023, 7.96], [10.35, 8.22, 1.051], [10.174, 1.268, 10.258], [6.7, 6.296, 6.376], [9.335, 5.937, 8.598], [1.133, 10.086, 0.137], [9.844, 8.86, 6.355], [4.03, 0.903, 6.643], [4.254, 1.462, 4.184], [5.692, 9.569, 1.106], [9.254, 6.479, 5.999], [0.123, 0.522, 2.45], [0.271, 4.388, 5.504], [7.813, 0.238, 5.153], [7.934, 4.807, 4.537], [9.522, 2.48, 4.483], [3.519, 5.803, 6.809], [4.395, 10.133, 8.723], [8.182, 10.057, 10.624], [1.548, 8.909, 7.433], [5.177, 1.737, 1.523], [1.83, 2.621, 3.704], [1.392, 3.217, 0.568], [3.064, 0.987, 10.314], [2.943, 9.471, 4.944], [3.194, 8.875, 0.025], [10.612, 8.83, 3.829], [4.766, 8.294, 6.908], [1.897, 8.018, 2.511], [5.006, 4.763, 4.624], [4.36, 2.408, 8.729], [10.54, 3.34, 2.437], [5.386, 4.276, 7.427], [5.856, 10.352, 3.79], [1.385, 5.221, 3.278], [1.207, 6.757, 6.077], [7.729, 7.858, 1.153], [9.748, 6.559, 3.425], [7.26, 5.768, 10.49], [10.109, 8.275, 9.324], [1.755, 6.366, 0.69], [2.708, 3.436, 6.429], [3.341, 4.221, 1.821], [6.811, 1.562, 7.338], [8.31, 3.554, 9.594], [8.043, 10.196, 2.376], [6.653, 2.528, 4.888], [7.8, 8.453, 4.337], [6.779, 1.514, 9.938], [8.317, 2.238, 1.324], [6.858, 9.606, 7.937], [9.981, 5.242, 0.451]], "Si": [[9.249, 4.298, 8.454], [5.374, 8.952, 8.262], [7.463, 9.934, 3.927], [7.281, 9.371, 1.123], [7.992, 5.44, 6.088], [2.728, 10.414, 0.522]]}}, "structure_relaxed_by_dft": {"cubic_cell_side_angstrom": 10.721, "positions_angstrom": {"Al": [[3.666, 4.062, 7.85], [4.639, 0.535, 2.666], [1.692, 3.688, 2.307], [9.372, 7.895, 4.774], [6.013, 5.319, 0.89], [6.387, 4.031, 3.903], [0.185, 1.773, 3.688], [0.185, 7.556, 2.577], [0.185, 1.8, 8.666], [6.631, 2.531, 0.968], [3.521, 0.854, 8.445], [4.857, 8.126, 0.315], [5.161, 5.543, 6.165]], "Hf": [[2.64, 1.713, 5.416], [1.665, 9.842, 3.511], [1.32, 4.932, 9.962], [6.404, 3.152, 8.708], [9.958, 4.607, 3.909], [8.471, 2.089, 6.058], [10.003, 10.45, 0.882], [8.867, 6.8, 10.552], [10.556, 7.316, 7.509], [2.961, 7.934, 6.184], [1.263, 8.033, 10.329], [3.15, 6.306, 2.384], [7.847, 0.313, 8.788], [0.364, 10.392, 6.754], [5.703, 0.912, 5.511], [9.793, 3.152, 0.458], [3.663, 2.974, 0.115], [2.107, 5.143, 5.307]], "N": [[3.128, 4.432, 9.524], [9.572, 0.981, 7.569], [4.82, 6.634, 1.346], [8.308, 4.016, 7.046], [0.897, 0.6, 5.046], [0.025, 3.609, 8.863], [3.013, 10.645, 2.145]], "O": [[5.641, 3.755, 10.621], [5.533, 7.888, 9.46], [6.565, 4.107, 2.157], [3.236, 6.741, 4.435], [1.295, 6.632, 8.855], [1.659, 1.03, 7.951], [10.366, 8.216, 1.02], [10.184, 1.259, 10.253], [6.696, 6.292, 6.384], [9.337, 5.932, 8.597], [1.134, 10.088, 0.137], [9.866, 8.858, 6.311], [4.042, 0.923, 6.658], [4.243, 1.463, 4.2], [5.694, 9.552, 1.083], [9.253, 6.481, 5.988], [0.128, 0.516, 2.446], [0.265, 4.385, 5.504], [7.8, 0.245, 5.151], [7.935, 4.816, 4.526], [9.504, 2.495, 4.463], [3.512, 5.806, 6.816], [4.42, 10.135, 8.72], [8.178, 10.055, 10.617], [1.542, 8.892, 7.49], [5.17, 1.74, 1.525], [1.835, 2.612, 3.722], [1.416, 3.215, 0.567], [3.073, 0.981, 10.311], [2.879, 9.502, 4.989], [3.197, 8.873, 0.029], [10.577, 8.84, 3.782], [4.767, 8.295, 6.898], [1.898, 8.017, 2.538], [5.0, 4.769, 4.613], [4.355, 2.421, 8.739], [10.557, 3.317, 2.43], [5.377, 4.261, 7.404], [5.844, 10.36, 3.785], [1.394, 5.207, 3.274], [1.203, 6.759, 6.079], [7.758, 7.856, 1.166], [9.758, 6.554, 3.415], [7.264, 5.773, 10.487], [10.103, 8.295, 9.297], [1.748, 6.393, 0.687], [2.703, 3.441, 6.435], [3.347, 4.214, 1.828], [6.824, 1.559, 7.344], [8.304, 3.553, 9.597], [8.036, 10.198, 2.376], [6.651, 2.547, 4.897], [7.779, 8.448, 4.339], [6.77, 1.524, 9.947], [8.328, 2.213, 1.321], [6.879, 9.584, 7.95], [9.987, 5.232, 0.458]], "Si": [[9.246, 4.292, 8.453], [5.385, 8.938, 8.256], [7.447, 9.93, 3.926], [7.282, 9.361, 1.12], [7.993, 5.441, 6.081], [2.727, 10.411, 0.528]]}}, "run_times": ["melt and quench on the learned potential PET-MAD-S 1.6 (with VASP's single points, to correct its pressure), 6 runs (98 to 103 atoms): 5,700 to 7,317 s each on 4 vCPUs (AMD EPYC).", "r²SCAN+rVV10 relaxation in VASP, 6 runs (98 to 103 atoms): 254 to 579 s each on 16 vCPUs (AMD EPYC, Intel Xeon).", "r²SCAN response to a field in VASP, 4 runs (98 to 101 atoms): 636 to 1,251 s each on 16 vCPUs (AMD EPYC, Intel Xeon).", "r²SCAN+rVV10 force constants in VASP, 4 runs (98 to 101 atoms): 427 to 1,546 s each on 16 vCPUs (AMD EPYC, Intel Xeon).", "r²SCAN+rVV10 elastic constants in VASP, 6 runs (98 to 103 atoms): 684 to 2,695 s each on 16 vCPUs (AMD EPYC, Intel Xeon).", "HSE06 levels in VASP, 4 runs (98 to 101 atoms): 155 to 217 s each on 16 vCPUs (AMD EPYC).", "r²SCAN optical spectrum in VASP, 4 runs (98 to 101 atoms): 558 to 1,059 s each on 16 vCPUs (AMD EPYC, Intel Xeon)."]}